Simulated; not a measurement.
{"title": "Next cycle's ligand exchange, on α-cristobalite SiO₂(101) with 4.9 single silanols per nm²: first AlMe₃ monomer binds at O–H and loses Me as CH₄; then H₂O replaces the grafted group's Me with OH, releasing CH₄ (twice); and in this step SiCl₄ binds at the grafted group's O–H and loses Cl as HCl", "sort": "next cycle's ligand exchange", "process": "Steps of this sort occur in a precursor's half-cycle of atomic layer deposition. These molecules and this surface are one of many combinations that were calculated for comparison, and need not be a working process.", "equation": "Al–O–H* + SiCl₄ → Al–O–SiCl₃* + HCl", "notation": "A star marks what is bound to the surface. The atoms before a grafted atom count the surface's hydrogens that its ligands have taken, and it may be bonded to more. Me is methyl.", "surface": "α-cristobalite SiO₂(101) with 4.9 single silanols per nm², carrying the product of O–H* + AlMe₃ → O–AlMe₂* + CH₄, and then of O–AlMe₂* + H₂O → O–AlMe(OH)* + CH₄, and then of O–AlMe(OH)* + H₂O → O–Al(OH)₂* + CH₄. Its Al atom is bonded to one O and one OH of the face's own", "molecules": ["AlMe₃, trimethylaluminium (TMA)", "H₂O, water", "SiCl₄, silicon tetrachloride", "HCl, hydrogen chloride"], "series": [{"series": "on α-cristobalite SiO₂(101) with 4.9 single silanols per nm²: first AlMe₃ monomer binds at O–H and loses Me as CH₄; then H₂O replaces the grafted group's Me with OH, releasing CH₄ (twice); and in this step MCl₄ binds at the grafted group's O–H and loses Cl as HCl", "what_changes": "the central atom M", "here": "Si"}, {"series": "on α-cristobalite SiO₂(101) with 4.9 single silanols per nm², at a grafted M–OH: SiCl₄ binds at O–H and loses Cl as HCl", "what_changes": "the hydroxide or amide that is grafted beneath", "here": "Al(OH)₂"}], "method": {"slab": "The slab was cut from the bulk crystal, with two sheets of tetrahedra. Its lowest layers are held at the bulk's places, and their cut bonds are capped with H. Its top was annealed with the learned potential PET-MAD-S 1.6, and r²SCAN+rVV10 then chose among several forms. The cell has r²SCAN+rVV10's own lattice constants. For this record DFT relaxed all but the 40 held atoms of the slab's 116 (AlSi₃₂H₁₇O₆₆), in a periodic cell of 12.86 by 12.86 Å at 99° (1.63 nm²) that is 25 Å high. Any DFT that went into making the slab beforehand, as for its lattice constants, was done in our DFT code, another plane-wave PAW code.", "dft": "Plane-wave PAW DFT in VASP 6.6.1, with a cutoff of 500 eV, the Γ point alone, Gaussian smearing of 0.01 eV and a dipole correction. Each gas is one molecule in a box, at the same cutoff. The PAW datasets are VASP's Al, Cl_h, H_GW, O_GW_new and Si, whose projectors are applied in real space on slabs. Structures were converged on r²SCAN+rVV10's own forces, to 0.03 eV/Å unless a doubt says otherwise, by our optimiser, in which a learned potential only chooses the next point. Each energy is then a single point from a fresh start, with its total moment held at a whole number. Where a closed shell on a slab had orbitals that polarise easily, or a narrow gap, a start with opposed moments was tried too, and a triplet if that won, if the gap was narrow or, in r²SCAN+rVV10, if one atom had filled and empty levels close together. A molecule with a small gap was tried at other total moments. Other methods began from r²SCAN+rVV10's moments, and on a slab kept an open shell's total. The lowest state is given, and that search can miss a lower one. The values in HSE06-D3(BJ), rev-vdW-DF2 and RPBE are such single points on r²SCAN+rVV10's structures, and not those methods' own minima or saddles. RPBE has no dispersion term, so can put a state that dispersion binds, as it does a large adsorbed molecule, far too high. Short launches in RPBE start each run, seed its spins, and print the charges of r²SCAN+rVV10's orbitals, which they then hold still. Their energies and forces, of which VASP can warn, aren't used.", "search": "Paths were searched with the potential PET-MAD (PET-MAD-S 1.6, learned from r²SCAN without spin), with D3(BJ) added. From 10 choices of reacting atoms it relaxed 219 poses with the bonds half made, tried to climb from 32 of them to saddles, and drove the bonds from 20 other starts, and found 3 paths, repeats included. The choices were of these sorts: at an OH bonded to one Al, with that group's own hydrogen; at an OH bonded to one Al, whose proton is passed on by an OH bonded to one Si; at an OH bonded to one Al, whose proton is passed on by an OH bonded to one Al and one Si; at an OH bonded to one Al, whose proton is passed on by an OH bonded to one Al. A second learned potential made 165 further searches for saddles and relaxed 200 poses of the adsorbed gas. The path that is given began as the second potential's proposal. 2 of the lowest paths were then tried in DFT. Each saddle has a negative curvature in DFT, and was followed down on both sides. A lower path, or another reaction altogether, may exist. Any barrier between the gas and the path's start wasn't searched for in DFT.", "zero_point_terms": "They are harmonic, from the vibrations of 8 atoms at and around the reacting bonds, with all the others held. Each is for r²SCAN+rVV10's own states, and needn't suit a method whose value is between others. DFT's are from central differences of 0.03 Å, which soften the turning of an X–H, so that a free H₂'s or HF's reads up to about 200i cm⁻¹. "}, "known_errors": ["This sort of step missed our check against measurements. Against 4 measured apparent activation energies, of silanes with silica's OH and of water with Al–CH₃, with zero-point terms added, r²SCAN+rVV10 was off by 0.27 eV on average (31% of their mean size), and too low in 2. On the same structures the error was 0.26 eV (30%) in HSE06-D3(BJ), 0.28 eV (33%) in rev-vdW-DF2, 0.48 eV (56%) in RPBE. Of 5 differences over 0.3 eV between those cases, r²SCAN+rVV10 had the right sign in 3, and was off by 0.45 eV (55%) on average. One reference was measured in supercritical CO₂, and one is our slope through two measured rates. No barrier of a metal precursor, or on a nitride, was checked. As a rough test of energies, one molecule's ligand exchanges in r²SCAN+rVV10 released this share of a whole cycle's measured heat, which includes the film's condensation: 72% for Al₂O₃. These checks, and any counts of repeated searches, are from calculations in our DFT code, another code. On our DFT code's structures for 81 cases, VASP's barriers and energies differed from that code's by a mean 0.016 eV in r²SCAN+rVV10 (1.4% of their mean size), by 0.009 eV or less in HSE06-D3(BJ) and RPBE (under 1%), and by 0.031 eV in rev-vdW-DF2 (3%). In the 38 quickest of 64 cases that were repeated whole, r²SCAN+rVV10's values differed by a median 0.013 eV (1%). But three of those searches ended with another path or site, and had values up to fourfold, or 1.5 eV, apart.", "In 97 random steps of this kind, searched with one potential, a second search with twice the tries found a path more than 0.1 eV lower, or one with no barrier, in 16, where barriers averaged 0.9 eV. Three slower ones hadn't ended, and neither search can find a mechanism that wasn't among its routes.", "In our DFT code, a finer k-mesh moved barriers and reaction energies by under 0.01 eV on average (under 1%), and by 0.17 eV at most.", "Energies are electronic ones, extrapolated to no smearing, with no zero-point, thermal or entropy terms and no spin–orbit coupling. They hold for this slab and coverage, and the slab's size wasn't varied for this case."], "doubts": ["Some of these results are doubtful; see the notes after them."], "reacting_bonds": {"site_and_mechanism": "at an OH bonded to one Al, with that group's own hydrogen", "bonds_to_form": ["H116–Cl119", "Si117–O114"], "bonds_to_break": ["O114–H116", "Si117–Cl119"]}, "outcome": "Two saddles were found on the path.", "values": [{"quantity": "barrier", "definition": "The energy of saddle 1 less that of the adsorbed complex. It's the path's largest rise from a minimum to a later saddle. The path itself starts 0.14 eV above the latter, and no barrier between those two was calculated. In RPBE, another of the path's saddles or minima gives a larger value, which is the one given.", "eV": {"r²SCAN+rVV10": 0.31, "HSE06-D3(BJ)": 0.37, "rev-vdW-DF2": 0.28, "RPBE": 0.4}, "agreement": "The slab's 3 methods with dispersion span 0.09 eV, or 29% of r²SCAN+rVV10's value.", "zero_point_term_to_add_eV": {"r²SCAN+rVV10": 0.02}}, {"quantity": "saddle's energy from the gas", "definition": "The energy of saddle 1 less that of the reactants apart. It's negative where the saddle lies below the gas's level. In RPBE, another of the path's saddles or minima gives a larger value, which is the one given.", "eV": {"r²SCAN+rVV10": -0.19, "HSE06-D3(BJ)": -0.21, "rev-vdW-DF2": -0.18, "RPBE": 0.63}, "agreement": "The slab's 3 methods with dispersion agree on the sign, and span 0.03 eV, or 16% of r²SCAN+rVV10's value. RPBE, without dispersion, has the opposite sign to r²SCAN+rVV10.", "zero_point_term_to_add_eV": {"r²SCAN+rVV10": 0.02}}, {"quantity": "reverse barrier", "definition": "The energy of saddle 1 less that of the path's end. It's the largest such rise on the way back from the path's end. In RPBE, another of the path's saddles or minima gives a larger value, which is the one given.", "eV": {"r²SCAN+rVV10": 0.9, "HSE06-D3(BJ)": 0.9, "rev-vdW-DF2": 0.81, "RPBE": 0.94}, "agreement": "The slab's 3 methods with dispersion span 0.09 eV, or 10% of r²SCAN+rVV10's value.", "zero_point_term_to_add_eV": {"r²SCAN+rVV10": 0.05}}, {"quantity": "largest rise", "definition": "Each method's own largest rise from one state to a later one, between the reactants and the products, among the states that it calculated. In r²SCAN+rVV10 it's from the adsorbed complex to saddle 1.", "eV": {"r²SCAN+rVV10": 0.31, "HSE06-D3(BJ)": 0.37, "rev-vdW-DF2": 0.28, "RPBE": 0.63}, "agreement": "The slab's 3 methods with dispersion span 0.09 eV, or 29% of r²SCAN+rVV10's value.", "zero_point_term_to_add_eV": {"r²SCAN+rVV10": 0.02}}, {"quantity": "adsorption energy", "definition": "The energy of the adsorbed complex less that of the reactants apart. It's negative where the gas binds, before it reacts. Only places near the reacting sites were searched.", "eV": {"r²SCAN+rVV10": -0.5, "HSE06-D3(BJ)": -0.58, "rev-vdW-DF2": -0.46, "RPBE": 0.22}, "agreement": "The slab's 3 methods with dispersion agree on the sign, and span 0.12 eV, or 24% of r²SCAN+rVV10's value. RPBE, without dispersion, has the opposite sign to r²SCAN+rVV10.", "zero_point_term_to_add_eV": {"r²SCAN+rVV10": 0.01}}, {"quantity": "reaction energy", "definition": "The energy of the products apart less that of the reactants apart. It's negative where the step releases energy. The surface after was relaxed from this path's end, and may not be in its lowest form.", "eV": {"r²SCAN+rVV10": -0.79, "HSE06-D3(BJ)": -0.83, "rev-vdW-DF2": -0.71, "RPBE": -0.41}, "agreement": "The slab's 3 methods with dispersion agree on the sign, and span 0.12 eV, or 15% of r²SCAN+rVV10's value. RPBE, without dispersion, has the same sign as r²SCAN+rVV10.", "zero_point_term_to_add_eV": {"r²SCAN+rVV10": -0.08}}, {"quantity": "reaction energy before anything leaves", "definition": "The energy of the path's end less that of the reactants apart.", "eV": {"r²SCAN+rVV10": -1.09, "HSE06-D3(BJ)": -1.11, "rev-vdW-DF2": -0.98, "RPBE": -0.31}, "agreement": "The slab's 3 methods with dispersion agree on the sign, and span 0.13 eV, or 12% of r²SCAN+rVV10's value. RPBE, without dispersion, has the same sign as r²SCAN+rVV10.", "zero_point_term_to_add_eV": {"r²SCAN+rVV10": -0.03}}, {"quantity": "desorption energy of what leaves", "definition": "The energy of the products apart less that of the path's end. It includes the surface's relaxation afterwards, and no barrier to it was searched for.", "eV": {"r²SCAN+rVV10": 0.3, "HSE06-D3(BJ)": 0.28, "rev-vdW-DF2": 0.27, "RPBE": -0.1}, "agreement": "The slab's 3 methods with dispersion agree on the sign, and span 0.03 eV, or 10% of r²SCAN+rVV10's value. RPBE, without dispersion, has the opposite sign to r²SCAN+rVV10.", "zero_point_term_to_add_eV": {"r²SCAN+rVV10": -0.05}}], "rate_constants": {"about": "log₁₀ of rates in s⁻¹ over one saddle at one site, by harmonic transition-state theory. Each takes its method's energies, and r²SCAN+rVV10's quantum vibrations of the atoms that the zero-point terms cover, with those under 50 cm⁻¹ raised to that. The spread is that of the methods with dispersion. It isn't the whole error, since tunnelling, other paths, anharmonic motion and the other atoms' entropy are left out. None is given where a barrier is too low for the theory, or from a molecule that the method binds by under 3kT. They haven't been checked against measurements, and aren't rates of growth or etching.", "tables": [{"of": "From the gas over saddle 1. It's for a free site and an ideal gas at 1 Torr, and holds while adsorbed molecules mostly desorb again. None is given where they would mostly fill the site. In RPBE another saddle or minimum gives a larger rise, so there the step is probably slower.", "rates": [{"celsius": 100, "log10_per_second": {"r²SCAN+rVV10": 2.5, "HSE06-D3(BJ)": 2.7, "rev-vdW-DF2": 2.2, "RPBE": -5.8}, "spread_in_decades": 0.5}, {"celsius": 200, "log10_per_second": {"r²SCAN+rVV10": 2.1, "HSE06-D3(BJ)": 2.3, "rev-vdW-DF2": 1.9, "RPBE": -4.4}, "spread_in_decades": 0.4}, {"celsius": 300, "log10_per_second": {"r²SCAN+rVV10": 2.0, "HSE06-D3(BJ)": 2.1, "rev-vdW-DF2": 1.8, "RPBE": -3.4}, "spread_in_decades": 0.3}, {"celsius": 400, "log10_per_second": {"r²SCAN+rVV10": 1.8, "HSE06-D3(BJ)": 2.0, "rev-vdW-DF2": 1.7, "RPBE": -2.7}, "spread_in_decades": 0.3}]}, {"of": "From the adsorbed complex over saddle 1. The molecule can desorb instead, so this doesn't rank gases by how readily they react. In RPBE another saddle or minimum gives a larger rise, so there the step is probably slower.", "rates": [{"celsius": 100, "log10_per_second": {"r²SCAN+rVV10": 7.3, "HSE06-D3(BJ)": 6.5, "rev-vdW-DF2": 7.6, "RPBE": null}, "spread_in_decades": 1.1}, {"celsius": 200, "log10_per_second": {"r²SCAN+rVV10": 8.2, "HSE06-D3(BJ)": 7.5, "rev-vdW-DF2": 8.4, "RPBE": null}, "spread_in_decades": 0.9}, {"celsius": 300, "log10_per_second": {"r²SCAN+rVV10": 8.8, "HSE06-D3(BJ)": 8.2, "rev-vdW-DF2": 9.0, "RPBE": null}, "spread_in_decades": 0.8}, {"celsius": 400, "log10_per_second": {"r²SCAN+rVV10": 9.2, "HSE06-D3(BJ)": 8.7, "rev-vdW-DF2": 9.3, "RPBE": null}, "spread_in_decades": 0.6}]}, {"of": "Backwards from the path's end over saddle 1. The molecule can desorb instead, so this doesn't rank gases by how readily they react. In RPBE another saddle or minimum gives a larger rise, so there the step is probably slower.", "rates": [{"celsius": 100, "log10_per_second": {"r²SCAN+rVV10": -0.9, "HSE06-D3(BJ)": -0.9, "rev-vdW-DF2": 0.4, "RPBE": null}, "spread_in_decades": 1.3}, {"celsius": 200, "log10_per_second": {"r²SCAN+rVV10": 1.9, "HSE06-D3(BJ)": 1.9, "rev-vdW-DF2": 2.8, "RPBE": null}, "spread_in_decades": 0.9}, {"celsius": 300, "log10_per_second": {"r²SCAN+rVV10": 3.7, "HSE06-D3(BJ)": 3.7, "rev-vdW-DF2": 4.5, "RPBE": null}, "spread_in_decades": 0.8}, {"celsius": 400, "log10_per_second": {"r²SCAN+rVV10": 4.9, "HSE06-D3(BJ)": 4.9, "rev-vdW-DF2": 5.6, "RPBE": null}, "spread_in_decades": 0.7}]}]}, "notes": ["Where two minima follow each other on the path, the saddle between them wasn't located. They can differ in conformation or in bonding.", "A separate search over sites and conformers found no product of this equation alone that lies more than 0.05 eV below this path's.", "HSE06-D3(BJ)'s exact exchange is on VASP's coarser grid (PRECFOCK = Fast). "], "states": {"about": "All of these are r²SCAN+rVV10's, unless a key names another method. An atom's number is its place in the cell, and a bonded neighbour is any atom within about 1.3 times the sum of the covalent radii, which at a saddle can be a mere contact. Energies count from the surface before the step, with any arriving gas far away. An imaginary wavenumber is from DFT's curvature along a direction that the optimiser's model gave, so its size is roughly a lower limit. Stiff vibrations are the harmonic ones above 1300 cm⁻¹, of the atoms around the reacting bonds alone. A slab's gap and edges are those of the whole thin slab at its k-points, surface states and underside included, so they aren't the material's own. Where a molecule has no bound empty level, its LUMO is a state of its box. The dipole is the whole cell's, and is positive where its positive end is on top. Bader's charges are from VASP's smooth valence density, in basins that critic2 found, and in tests lay up to 0.23 e from those of our DFT code (about 6% of Si's, and 10% of H's). ", "in_order": [{"state": "the surface before the step", "is": "a minimum", "lengths_Å": {"O114–H116": 0.96}, "stiff_vibrations_per_cm": [3891], "bonded_neighbours_Å": {"O114": "H116 0.96, Al110 1.72", "H116": "O114 0.96"}, "bader_charges_e": {"O114": -1.45, "H116": 0.63}, "gap_eV": {"r²SCAN+rVV10": 6.16, "HSE06-D3(BJ)": 7.21}, "band_edges_from_the_vacuum_eV": {"r²SCAN+rVV10": {"highest_filled": -7.54, "lowest_empty": -1.38}, "HSE06-D3(BJ)": {"highest_filled": -8.46, "lowest_empty": -1.25}}, "dipole_e_Å": 0.16}, {"state": "the arriving gas", "is": "a molecule of SiCl₄", "lengths_Å": {"Si117–Cl119": 2.02}, "bonded_neighbours_Å": {"Si117": "Cl119 2.02, Cl121 2.02, Cl120 2.02, Cl118 2.02", "Cl119": "Si117 2.02"}, "bader_charges_e": {"Si117": 2.91, "Cl119": -0.73}, "homo_lumo_gap_eV": {"r²SCAN+rVV10": 7.12, "HSE06-D3(BJ)": 7.92}}, {"state": "the adsorbed complex", "is": "a minimum off the path, the lowest that was found with the gas whole, which may lie at another site", "energy_eV": -0.5, "lengths_Å": {"Si117–Cl119": 2.02, "Cl118–H115": 2.88, "Cl119–O99": 3.23}, "stiff_vibrations_per_cm": [3894], "bonded_neighbours_Å": {"O99": "H101 0.97, Si75 1.63", "H115": "O97 0.96", "Si117": "Cl119 2.02, Cl121 2.02, Cl120 2.02, Cl118 2.03", "Cl118": "Si117 2.03", "Cl119": "Si117 2.02"}, "bader_charges_e": {"O99": -1.49, "H115": 0.69, "Si117": 2.89, "Cl118": -0.72, "Cl119": -0.71, "sum over the atoms from the gas": 0.01}, "gap_eV": {"r²SCAN+rVV10": 5.99, "HSE06-D3(BJ)": 7.05}, "dipole_e_Å": 0.13}, {"state": "the path's start", "is": "a minimum", "energy_eV": -0.36, "lengths_Å": {"H116–Cl119": 3.67, "Si117–O114": 3.68, "O114–H116": 0.96, "Si117–Cl119": 2.01}}, {"state": "saddle 1", "is": "a saddle", "energy_eV": -0.19, "lengths_Å": {"H116–Cl119": 2.57, "Si117–O114": 2.39, "O114–H116": 0.96, "Si117–Cl119": 2.04}, "angles_deg": {"O114–H116–Cl119": 96, "Si117–Cl119–H116": 74, "H116–O114–Si117": 105, "Cl119–Si117–O114": 79}, "stiff_vibrations_per_cm": [3815], "bonded_neighbours_Å": {"O114": "H116 0.96, Al110 1.75", "H116": "O114 0.96", "Si117": "Cl119 2.04, Cl121 2.04, Cl120 2.06, Cl118 2.08", "Cl119": "Si117 2.04"}, "bader_charges_e": {"O114": -1.47, "H116": 0.68, "Si117": 2.88, "Cl119": -0.71}, "gap_eV": {"r²SCAN+rVV10": 5.86, "HSE06-D3(BJ)": 6.74}, "dipole_e_Å": -0.26}, {"state": "intermediate 1", "is": "a minimum", "energy_eV": -0.28, "lengths_Å": {"H116–Cl119": 2.41, "Si117–O114": 1.93, "O114–H116": 0.97, "Si117–Cl119": 2.08}}, {"state": "intermediate 2", "is": "a minimum", "energy_eV": -0.37, "lengths_Å": {"H116–Cl119": 2.33, "Si117–O114": 1.75, "O114–H116": 0.97, "Si117–Cl119": 2.22}}, {"state": "saddle 2", "is": "a saddle", "energy_eV": -0.25, "lengths_Å": {"H116–Cl119": 1.9, "Si117–O114": 1.72, "O114–H116": 1.02, "Si117–Cl119": 2.63}, "angles_deg": {"O114–H116–Cl119": 132, "Si117–Cl119–H116": 54, "H116–O114–Si117": 101, "Cl119–Si117–O114": 73}, "stiff_vibrations_per_cm": [2789], "bonded_neighbours_Å": {"O114": "H116 1.02, Si117 1.72, Al110 1.83", "H116": "O114 1.02", "Si117": "O114 1.72, Cl120 2.01, Cl118 2.04, Cl121 2.10, Cl119 2.63", "Cl119": "Si117 2.63"}, "bader_charges_e": {"O114": -1.56, "H116": 0.68, "Si117": 2.93, "Cl119": -0.69}, "gap_eV": {"r²SCAN+rVV10": 5.57, "HSE06-D3(BJ)": 6.41}, "dipole_e_Å": -0.2}, {"state": "the path's end", "is": "a minimum", "energy_eV": -1.09, "lengths_Å": {"H116–Cl119": 1.3, "Si117–O114": 1.6, "O114–H116": 1.84, "Si117–Cl119": 3.89}, "stiff_vibrations_per_cm": [2609], "bonded_neighbours_Å": {"O114": "Si117 1.60, Al110 1.75", "H116": "Cl119 1.30", "Si117": "O114 1.60, Cl120 2.01, Cl121 2.04, Cl118 2.05", "Cl119": "H116 1.30"}, "bader_charges_e": {"O114": -1.6, "H116": 0.39, "Si117": 2.99, "Cl119": -0.39}, "gap_eV": {"r²SCAN+rVV10": 6.51, "HSE06-D3(BJ)": 7.54}, "dipole_e_Å": 0.02}, {"state": "the surface after the step", "is": "a minimum", "lengths_Å": {"Si117–O114": 1.57}, "bonded_neighbours_Å": {"O114": "Si117 1.57, Al110 1.72", "Si117": "O114 1.57, Cl121 2.02, Cl120 2.05, Cl118 2.06"}, "bader_charges_e": {"O114": -1.61, "Si117": 3.0}, "gap_eV": {"r²SCAN+rVV10": 6.5, "HSE06-D3(BJ)": 7.52}, "band_edges_from_the_vacuum_eV": {"r²SCAN+rVV10": {"highest_filled": -8.03, "lowest_empty": -1.54}, "HSE06-D3(BJ)": {"highest_filled": -8.93, "lowest_empty": -1.41}}, "dipole_e_Å": 0.03}, {"state": "the leaving gas", "is": "a molecule of HCl", "lengths_Å": {"H116–Cl119": 1.28}, "stiff_vibrations_per_cm": [2977], "bonded_neighbours_Å": {"H116": "Cl119 1.28", "Cl119": "H116 1.28"}, "bader_charges_e": {"H116": 0.3, "Cl119": -0.3}, "homo_lumo_gap_eV": {"r²SCAN+rVV10": 7.79, "HSE06-D3(BJ)": 8.31}}]}, "structures": {"about": "Positions in Å of the reacting groups and the atoms that hold them, with the vacuum along +z. The slab is periodic in its plane, so two bonded atoms may be printed a cell apart. The minima and saddles are r²SCAN+rVV10's.", "the path's start": "Al110 2.85 11.70 15.00; O114 3.33 10.70 16.30; H116 3.17 9.76 16.36; Si117 6.63 11.72 17.57; Cl118 6.93 10.47 15.98; Cl119 5.52 10.81 18.97; Cl120 8.44 12.19 18.32; Cl121 5.73 13.41 16.91", "saddle 1": "Al110 2.88 11.68 14.97; O114 3.33 10.50 16.18; H116 3.02 9.60 16.07; Si117 5.01 10.37 17.87; Cl118 6.26 10.12 16.23; Cl119 3.85 8.77 18.36; Cl120 6.44 10.26 19.36; Cl121 4.35 12.28 18.16", "saddle 2": "Al110 2.92 11.72 14.87; O114 3.15 10.41 16.13; H116 2.85 9.47 15.90; Si117 4.41 10.10 17.25; Cl118 6.21 9.64 16.38; Cl119 3.56 7.77 16.38; Cl120 4.00 9.41 19.10; Cl121 4.75 12.12 17.66", "the path's end": "Al110 2.91 11.70 14.94; O114 3.27 10.60 16.26; H116 2.61 8.90 15.96; Si117 4.42 10.54 17.37; Cl118 6.16 9.93 16.47; Cl119 2.44 7.64 15.69; Cl120 3.95 9.25 18.84; Cl121 4.74 12.39 18.15"}, "notes_on_the_results": {"doubts": ["One of the potential's lowest adsorbed complexes reacted as DFT relaxed it, by this step or another, so there may be a way with no barrier, or a deeper well before the saddle.", "The prepared hydroxide is metastable. "]}, "run_times": ["search for the lowest product with the learned potential PET-MAD and D3(BJ), 4 runs (121 to 125 atoms): 518 to 918 s each on 16 vCPUs (AMD EPYC).", "first guesses at the step's saddles with the learned potential PET-MAD and D3(BJ), 4 runs (121 to 125 atoms): 434 to 588 s each on 16 vCPUs (AMD EPYC, Intel Xeon).", "relaxations with a learned potential, and not DFT, 5 runs (116 to 121 atoms): 27 to 61 s each on one shared H100.", "checks of the proposed structures with the learned potential PET-MAD and D3(BJ), 5 runs (121 to 125 atoms): 47 to 690 s each on 8 vCPUs (AMD EPYC, Intel Xeon).", "r²SCAN+rVV10 relaxation in VASP, with the learned potential PET-MAD choosing the steps (112 atoms): 765 s on 16 vCPUs (AMD EPYC).", "r²SCAN+rVV10 single point in VASP, after a rough start in RPBE, 30 runs (112 to 121 atoms): 190 to 1,022 s each on 32 vCPUs (AMD EPYC, Intel Xeon).", "r²SCAN+rVV10 relaxation of a molecule in VASP, with the learned potential PET-MAD choosing the steps, 4 runs (2 to 13 atoms): 92 to 1,055 s each on 8 vCPUs (AMD EPYC, Intel Xeon).", "r²SCAN+rVV10 single point of a molecule in VASP, after a rough start in RPBE, 4 runs (2 to 13 atoms): 86 to 161 s each on 8 vCPUs (AMD EPYC, Intel Xeon).", "r²SCAN+rVV10 relaxation in VASP, with the learned potential PET-MAD choosing the steps, 23 runs (116 to 121 atoms): 248 to 2,267 s each on 32 vCPUs (AMD EPYC, Intel Xeon).", "search for the step's paths with the learned potential PET-MAD and D3(BJ) (121 atoms): 11,518 s on 16 vCPUs (AMD EPYC).", "searches for saddles and their ends with a learned potential, and not DFT, 3 runs (121 atoms): 32 to 679 s each on one shared H100.", "turning groups about their bonds, with no energies: 4 s on 4 vCPUs (AMD EPYC).", "r²SCAN+rVV10 search for saddles and their ends in VASP, with the learned potential PET-MAD choosing the steps, 2 runs (121 atoms): 3,047 to 5,023 s each on 32 vCPUs (AMD EPYC, Intel Xeon).", "rev-vdW-DF2 single point of a molecule in VASP, after a rough start in RPBE, 2 runs (2 to 5 atoms): 38 to 49 s each on 8 vCPUs (AMD EPYC).", "RPBE single point of a molecule in VASP, after a rough start in RPBE, 2 runs (2 to 5 atoms): 21 to 23 s each on 8 vCPUs (AMD EPYC, Intel Xeon).", "HSE06-D3(BJ) single point of a molecule in VASP, after a rough start in RPBE, 2 runs (2 to 5 atoms): 26 to 42 s each on 8 vCPUs (AMD EPYC).", "rev-vdW-DF2 single point in VASP, after a rough start in RPBE, 6 runs (116 to 121 atoms): 161 to 466 s each on 16 vCPUs (AMD EPYC, Intel Xeon).", "RPBE single point in VASP, after a rough start in RPBE, 6 runs (116 to 121 atoms): 125 to 167 s each on 16 vCPUs (AMD EPYC, Intel Xeon).", "HSE06-D3(BJ) single point in VASP, after a rough start in RPBE, 6 runs (116 to 121 atoms): 380 to 578 s each on 32 vCPUs (AMD EPYC, Intel Xeon).", "r²SCAN+rVV10 force constants by finite differences in VASP, 6 runs (116 to 121 atoms): 1,681 to 9,202 s each on 32 vCPUs (AMD EPYC, Intel Xeon).", "r²SCAN+rVV10 force constants by finite differences in VASP, 2 runs (2 to 5 atoms): 329 to 1,068 s each on 8 vCPUs (AMD EPYC, Intel Xeon)."]}